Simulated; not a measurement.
{"formula": "K2Sn2S5", "space_group": "C2/c", "property": "the band gap in the modified Becke–Johnson potential, a semilocal stand-in for a hybrid", "method": {"name": "the mBJ potential, starting from the crystal as relaxed in r²SCAN+rVV10", "program": "VASP 6.6.1", "run_in": "mBJ", "in_general": "Tran and Blaha's potential (2009) is made for gaps. It is self-consistent on the ground state's structure and magnetic order, without spin–orbit coupling. In our tests against measured gaps, it erred by 0.2 eV without bias for 29 common s–p semiconductors, where r²SCAN was 0.55 too low. mBJ averaged 0.7 too low for wide-gap insulators, 0.4 for empty d shells and 1.3 for copper(I). Open d shells can be far off. VASP gives the potential and its levels, and our own scripts find the band edges.", "caveats": ["The authors of mBJ fitted its two parameters to the measured band gaps of 23 solids, and this crystal may have been among them."]}, "values": {"band_gap_in_mBJ_in_eV": 2.38, "excess_of_the_least_direct_gap_over_the_band_gap_in_mBJ_in_eV": 0.2}, "structure": {"cell": {"a": 11.04, "b": 7.705, "c": 11.628, "beta": 108.19}, "sites": [["K", "8f", 0.2219, 0.1653, 0.3177], ["Sn", "8f", 0.0934, 0.3419, 0.9416], ["S", "4e", 0, 0.8236, 0.25], ["S", "8f", 0.02, 0.3677, 0.1191], ["S", "8f", 0.1965, 0.0476, 0.0396]], "relaxed_in": "r²SCAN+rVV10", "starting_structure": "a calculated one from the Materials Project"}, "notes_on_the_results": {"notes": ["Band gap in mBJ, by VASP, on the structure that r²SCAN+rVV10 gave: 2.38 eV, indirect, from the zone-boundary point k = (1, 0, 0) to Γ. The least direct gap is 2.58 eV, at Γ. Here k is in the reciprocal axes of the conventional cell.", "The potential's strength c, which follows from the cell's mean of |∇ρ|/ρ, is 1.29. Becke and Johnson's own potential has c = 1.", "Band gap in r²SCAN+rVV10 itself, by our DFT code in the ground state: 1.88 eV, indirect, from the zone-boundary point k = (1, 0, 0) to Γ."]}, "run_times": {"this_calculation": ["VASP, mBJ ground state and band-edge search (18 atoms, 24 k-points): 7.7 min on 16 vCPUs (AMD EPYC)."]}}